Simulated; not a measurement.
{"material": "amorphous SiO₂/largely crystalline HfO₂ with an oxide layer of 50% Po and 50% Y, at 3.6×10¹⁴ cations/cm²", "family": "thinner and thicker dipole layers between amorphous silica and largely crystalline hafnia", "design": {"dopant": "Y", "codopant": "Po", "share": 50, "cations": 4}, "added_cations_1e14_per_cm2": {"Po": 1.81, "Y": 1.81}, "method": "Learned potentials made this structure. NEP89 quenched the two films, and PET-MAD relaxed them, and then, with every mass set to 25 u, melted the middle of the stack at 5000 K, held it at 3200 K for 4.5 ps, cooled it to 1400 K in 9 ps and then to 100 K, and relaxed it. r²SCAN at 500 eV (PAW, Γ point, dipole correction) then relaxed it for up to 12 steps, towards 0.12 eV/Å. Atoms tagged 0 stayed where the potentials put them, and those tagged 2 moved as one body. The undoped stacks' and crystalline oxides' values were calculated beforehand in the DFT code, with the same PAW files. A threshold shift is the vacuum step of a blank, which is the same stack with a layer of HfO₂, less this stack's. The blank's layer has as many cations as this one. What HSE06 adds to the blank is taken from a blank with eight. No cell was tested for whether bonds still join the silica to the hafnia.", "check_against_measurements": "At this dose the method failed its check. With La, Al and Y, mean shifts from the blank were 0.165 V off, where predicting no shift gives 0.166, though the three came out in the measured order. From the stack with no layer, which wasn't the check's zero, they were 0.05 V off. The measured values were interpolated or scaled from other doses, and the other elements and quantities are unchecked at this one. No measured shift was compared for Po. Measured with Y alone, in other stacks: −0.14 V for 0.1 nm of its oxide, and −0.22 V for 0.7 nm (Zheng et al., IEEE Transactions on Electron Devices, 2022).", "limits": "There is no silicon channel, gate metal or fixed charge, and the layer was put at the interface by hand. The potentials have no explicit long-range electrostatics. PET-MAD's energies favour large dipoles more than r²SCAN's do, so it probably exaggerates differences between layers. The slab's free faces can set its gap. The melt's height is fixed by an assumed volume for each oxide, which the added thickness mostly repeats.", "note": "This is one small glass. Its step scatters from glass to glass by 0.6 to 1.2 V, depending on the layer, so only the mean of many is a prediction. A state's shares are as the DFT code divides it among the atoms, and another division would give other shares.", "zero_of_the_shifts": "The blank only adds HfO₂ to HfO₂, which should shift nothing, yet its vacuum step lies 0.21 ± 0.05 V from that of the stack with no layer, for an unknown cause. So the zero of these shifts is unsure by about that much, and those from the blank were mostly more negative than the measured ones.", "threshold_shift_of_all_cells_V": {"mean": -0.517, "standard_error": 0.073, "cells": 127, "mean_from_the_stack_with_no_layer": -0.297}, "r2SCAN": {"vacuum_step_hafnia_less_silica_eV": -0.724, "slab_gap_eV": 2.69, "highest_filled_state_shares": {"Si": 0.0, "O": 0.95, "Hf": 0.04, "Po": 0.0, "Y": 0.01}, "lowest_empty_state_shares": {"Si": 0.03, "O": 0.44, "Hf": 0.0, "Po": 0.52, "Y": 0.01}, "threshold_shift_V": -0.456, "largest_force_left_eV_per_angstrom": 0.095, "dopants": {"Po": {"effective_coordination_number": 3.52, "oxygen_bond_angstrom": 2.06, "share_of_its_oxygens_on_Si": 0.71, "share_of_its_oxygens_on_Hf": 0.29}, "Y": {"effective_coordination_number": 4.81, "oxygen_bond_angstrom": 2.249, "share_of_its_oxygens_on_Si": 0.18, "share_of_its_oxygens_on_Hf": 0.91}}, "Si_O_Si_bridges": 42, "oxygens_on_one_Si": 12, "O_O_bonds": 0}, "structure_from_the_learned_potentials": {"cell_angstrom": [10.5, 10.5, 28.0], "elements": "Si O O O O O O O O O Si Si O Si O O O O O Si O O Si Si Si O O Si O O O O O Si Si Si Si O O O Si O Si O O Si O Si O O O O O O O Si Si O O Si O Si Si O O Si O O O O O Si Hf Hf O Hf Hf O O O Hf O Hf O O O O O O O O O O O Hf Hf O O O O O O O O O O O Hf O O O Hf O Hf Hf O Hf O O Hf O Hf Hf O O Hf O O Hf O O Hf Hf O Hf O O O Hf O Hf O O Hf O Po O Y Po O O Y O O O", "tags": "01001000000011111010000110011010001111010101011010101011001001100001111011121212221222222221112211222112122112121211121212221112211121211112122111111111111", "positions_angstrom": [[1.001, 0.464, 6.246], [0.556, 8.878, 10.024], [0.733, 9.462, 5.62], [10.414, 1.648, 5.905], [9.168, 7.318, 11.106], [9.079, 9.995, 8.584], [3.467, 5.588, 7.459], [7.79, 6.24, 5.258], [2.524, 7.428, 5.633], [0.857, 7.606, 7.571], [3.625, 1.691, 6.71], [9.263, 5.832, 5.841], [2.576, 7.504, 15.084], [3.689, 7.378, 16.256], [9.397, 1.896, 16.721], [5.473, 4.238, 14.053], [8.014, 4.846, 9.65], [1.061, 4.887, 7.808], [0.426, 2.22, 12.597], [0.24, 6.236, 8.201], [2.949, 3.075, 7.197], [9.174, 3.035, 7.938], [0.988, 7.881, 5.969], [5.228, 7.165, 11.305], [3.626, 3.004, 10.486], [4.939, 6.402, 5.31], [7.831, 2.153, 5.88], [9.971, 3.447, 13.188], [0.48, 6.295, 9.781], [4.55, 7.909, 7.391], [4.871, 2.254, 9.762], [6.599, 3.22, 7.938], [0.977, 0.293, 7.852], [2.572, 4.368, 8.071], [1.2, 1.296, 11.498], [0.107, 10.214, 9.158], [8.049, 4.079, 11.098], [7.535, 9.274, 10.542], [10.41, 6.859, 5.249], [6.666, 7.313, 12.047], [3.802, 6.824, 6.425], [7.94, 2.574, 10.352], [9.294, 2.764, 6.314], [8.64, 2.655, 13.812], [5.089, 1.95, 6.042], [7.963, 8.164, 11.673], [3.069, 4.232, 9.601], [7.906, 3.385, 8.915], [8.485, 4.353, 16.816], [3.947, 0.714, 7.944], [8.463, 8.871, 13.065], [9.305, 6.053, 7.465], [0.118, 0.827, 10.364], [6.349, 5.993, 7.42], [1.984, 0.061, 12.226], [5.24, 4.442, 12.492], [7.565, 9.588, 8.914], [6.233, 4.165, 5.484], [1.023, 7.181, 12.258], [6.339, 5.727, 5.814], [6.504, 0.295, 8.688], [5.001, 0.759, 9.157], [0.273, 7.48, 10.861], [2.498, 0.951, 5.798], [7.126, 8.416, 7.895], [6.422, 2.822, 6.351], [9.533, 4.225, 5.589], [2.346, 2.061, 10.665], [5.522, 7.227, 9.709], [4.195, 3.323, 11.952], [4.452, 10.237, 10.302], [5.906, 7.376, 8.126], [1.608, 3.366, 18.494], [8.749, 3.07, 18.585], [10.443, 1.938, 19.051], [8.751, 7.114, 22.323], [5.254, 8.688, 18.553], [1.748, 8.368, 20.738], [4.69, 1.181, 18.089], [1.751, 0.394, 20.933], [3.5, 9.78, 21.222], [5.25, 8.368, 20.74], [0.115, 0.601, 17.568], [0.004, 5.964, 22.746], [3.5, 3.157, 22.693], [8.751, 5.642, 20.936], [0.0, 8.404, 22.695], [5.249, 3.118, 20.737], [6.996, 3.156, 22.692], [7.0, 8.407, 22.698], [3.502, 0.717, 22.747], [1.58, 9.713, 17.029], [0.184, 7.191, 18.347], [4.676, 6.099, 16.026], [3.501, 4.529, 21.222], [0.0, 9.779, 21.225], [7.226, 7.217, 15.62], [1.794, 1.776, 17.324], [0.001, 3.156, 22.691], [7.0, 0.717, 22.751], [1.751, 3.119, 20.737], [7.067, 9.392, 19.031], [3.846, 2.158, 15.301], [3.501, 5.966, 22.749], [7.016, 4.306, 19.121], [8.75, 8.368, 20.74], [5.252, 0.393, 20.933], [8.643, 8.391, 15.204], [4.182, 8.245, 11.948], [5.249, 5.643, 20.933], [6.739, 4.319, 11.928], [7.0, 9.779, 21.226], [4.529, 8.813, 16.543], [1.752, 7.114, 22.32], [3.998, 4.105, 15.352], [9.146, 9.375, 16.882], [6.648, 5.771, 17.033], [8.75, 0.392, 20.937], [7.186, 1.964, 18.034], [5.251, 1.864, 22.32], [10.353, 4.503, 18.994], [8.75, 1.865, 22.322], [5.25, 7.114, 22.323], [6.999, 5.968, 22.747], [5.698, 3.859, 16.764], [1.313, 6.267, 14.057], [2.976, 7.159, 17.711], [0.001, 0.717, 22.747], [1.752, 1.866, 22.32], [5.744, 6.853, 18.377], [10.473, 9.664, 19.133], [1.754, 8.437, 18.559], [6.999, 4.53, 21.222], [3.477, 9.468, 19.154], [0.002, 4.53, 21.221], [1.372, 4.638, 16.924], [3.513, 3.91, 18.968], [10.16, 6.982, 15.364], [8.862, 8.363, 18.627], [1.753, 5.644, 20.93], [10.152, 5.654, 17.112], [3.496, 8.408, 22.692], [8.75, 3.118, 20.738], [5.388, 2.922, 18.596], [2.734, 4.946, 14.107], [4.109, 10.247, 12.291], [8.358, 6.637, 17.868], [3.433, 0.499, 16.591], [8.105, 0.66, 12.891], [0.094, 4.558, 14.123], [7.936, 0.172, 14.839], [7.522, 2.341, 15.857], [9.419, 4.258, 11.875], [4.617, 5.784, 11.831], [6.115, 0.718, 12.688]]}, "structure_after_r2SCAN": {"cell_angstrom": [10.5, 10.5, 28.0], "elements": "Si O O O O O O O O O Si Si O Si O O O O O Si O O Si Si Si O O Si O O O O O Si Si Si Si O O O Si O Si O O Si O Si O O O O O O O Si Si O O Si O Si Si O O Si O O O O O Si Hf Hf O Hf Hf O O O Hf O Hf O O O O O O O O O O O Hf Hf O O O O O O O O O O O Hf O O O Hf O Hf Hf O Hf O O Hf O Hf Hf O O Hf O O Hf O O Hf Hf O Hf O O O Hf O Hf O O Hf O Po O Y Po O O Y O O O", "tags": "01001000000011111010000110011010001111010101011010101011001001100001111011121212221222222221112211222112122112121211121212221112211121211112122111111111111", "positions_angstrom": [[1.001, 0.464, 6.246], [0.539, 8.908, 10.006], [0.733, 9.462, 5.62], [10.414, 1.648, 5.905], [9.117, 7.383, 11.109], [9.079, 9.995, 8.584], [3.467, 5.588, 7.459], [7.79, 6.24, 5.258], [2.524, 7.428, 5.633], [0.857, 7.606, 7.571], [3.625, 1.691, 6.71], [9.263, 5.832, 5.841], [2.322, 7.797, 14.997], [3.423, 7.762, 16.186], [9.104, 2.342, 16.542], [5.427, 4.415, 14.052], [7.972, 4.866, 9.613], [1.061, 4.887, 7.808], [0.373, 2.27, 12.586], [0.24, 6.236, 8.201], [2.949, 3.075, 7.197], [9.174, 3.035, 7.938], [0.988, 7.881, 5.969], [5.222, 7.208, 11.294], [3.638, 3.022, 10.492], [4.939, 6.402, 5.31], [7.831, 2.153, 5.88], [9.93, 3.537, 13.12], [0.426, 6.321, 9.784], [4.55, 7.909, 7.391], [4.87, 2.264, 9.75], [6.599, 3.22, 7.938], [0.977, 0.293, 7.852], [2.572, 4.368, 8.071], [1.176, 1.342, 11.504], [0.1, 10.243, 9.157], [8.048, 4.137, 11.073], [7.497, 9.328, 10.532], [10.41, 6.859, 5.249], [6.642, 7.393, 12.066], [3.802, 6.824, 6.425], [7.936, 2.607, 10.363], [9.294, 2.764, 6.314], [8.528, 2.799, 13.661], [5.089, 1.95, 6.042], [7.93, 8.255, 11.682], [3.069, 4.238, 9.598], [7.906, 3.385, 8.915], [8.197, 4.803, 16.702], [3.947, 0.714, 7.944], [8.405, 9.068, 13.012], [9.305, 6.053, 7.465], [0.116, 0.871, 10.345], [6.349, 5.993, 7.42], [1.944, 0.106, 12.234], [5.252, 4.497, 12.467], [7.565, 9.588, 8.914], [6.233, 4.165, 5.484], [0.952, 7.284, 12.244], [6.339, 5.727, 5.814], [6.504, 0.295, 8.688], [4.996, 0.759, 9.163], [0.219, 7.525, 10.842], [2.498, 0.951, 5.798], [7.126, 8.416, 7.895], [6.422, 2.822, 6.351], [9.533, 4.225, 5.589], [2.356, 2.088, 10.701], [5.54, 7.257, 9.704], [4.237, 3.348, 11.946], [4.395, 10.26, 10.297], [5.906, 7.376, 8.126], [1.323, 3.847, 18.332], [8.466, 3.551, 18.455], [10.153, 2.428, 18.887], [8.449, 7.655, 22.176], [4.972, 9.244, 18.428], [1.445, 8.91, 20.592], [4.496, 1.558, 17.946], [1.448, 0.935, 20.786], [3.198, 10.322, 21.075], [4.948, 8.91, 20.594], [-0.17, 1.08, 17.407], [-0.299, 6.506, 22.6], [3.198, 3.699, 22.547], [8.448, 6.183, 20.79], [-0.302, 8.945, 22.548], [4.946, 3.659, 20.59], [6.694, 3.698, 22.546], [6.697, 8.948, 22.551], [3.199, 1.259, 22.6], [1.268, 10.16, 16.867], [-0.118, 7.691, 18.249], [4.412, 6.473, 15.971], [3.198, 5.07, 21.075], [-0.302, 10.32, 21.078], [6.943, 7.566, 15.491], [1.52, 2.245, 17.181], [-0.301, 3.697, 22.545], [6.697, 1.258, 22.605], [1.448, 3.66, 20.59], [6.79, 9.926, 18.884], [3.656, 2.507, 15.191], [3.199, 6.508, 22.603], [6.7, 4.824, 18.952], [8.447, 8.91, 20.594], [4.95, 0.934, 20.786], [8.398, 8.705, 15.137], [4.148, 8.261, 11.91], [4.947, 6.184, 20.787], [6.775, 4.363, 11.964], [6.698, 10.321, 21.08], [4.228, 9.229, 16.401], [1.45, 7.655, 22.174], [3.841, 4.437, 15.268], [8.884, 9.797, 16.742], [6.359, 6.204, 17.005], [8.447, 0.934, 20.791], [6.936, 2.429, 17.921], [4.949, 2.406, 22.174], [10.07, 4.994, 18.864], [8.448, 2.406, 22.175], [4.947, 7.656, 22.176], [6.696, 6.509, 22.6], [5.448, 4.256, 16.683], [1.133, 6.446, 14.067], [2.678, 7.606, 17.631], [-0.301, 1.258, 22.601], [1.449, 2.407, 22.174], [5.472, 7.416, 18.249], [10.175, 10.18, 18.985], [1.461, 8.924, 18.426], [6.696, 5.071, 21.075], [3.159, 10.005, 18.985], [-0.301, 5.071, 21.075], [1.079, 5.127, 16.76], [3.237, 4.331, 18.758], [9.894, 7.276, 15.253], [8.566, 8.865, 18.505], [1.451, 6.185, 20.784], [9.854, 6.135, 17.054], [3.194, 8.949, 22.546], [8.447, 3.66, 20.592], [5.111, 3.321, 18.49], [2.642, 5.24, 13.959], [4.049, 10.243, 12.265], [8.074, 7.125, 17.756], [3.141, 0.907, 16.503], [7.93, 0.844, 12.805], [0.008, 4.66, 14.061], [7.646, 0.422, 14.712], [7.241, 2.824, 15.714], [9.461, 4.328, 11.761], [4.636, 5.796, 11.74], [5.971, 0.842, 12.492]]}, "run_times": ["melt and quench of 2 cells with the learned potential PET-MAD, 64 runs (155 atoms): 2,011 to 4,575 s each on 4 vCPUs (AMD EPYC, Intel Xeon).", "r²SCAN relaxation, 128 runs (155 atoms): 317 to 1,698 s each on 16 vCPUs (AMD EPYC, Intel Xeon).", "HSE06 single point, 4 runs (155 atoms): 602 to 861 s each on 16 vCPUs (AMD EPYC)."]}